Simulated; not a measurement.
{"series": "adsorption of a growth species, as the crystal changes (reaction: InCH₃(g) → InCH₃*; face: (0001)-2×2 with N adatoms; cover: H)", "what_changes": "the crystal", "about": "These values are gathered from the members' own records, and the series may have further members that aren't given here. A pair of members is compared in the methods that have both. The methods disagree on it if two put it in opposite orders, each by more than any stated margin, and it's otherwise too close to tell if one is within that margin. Signs are counted likewise. A percentage is null where the mean size is within the margin. Agreement between methods doesn't show that they're right.", "quantities": [{"quantity": "the adsorption energy, in eV", "methods_and_checks": ["Plane-wave PAW DFT on slabs in the DFT code, with no zero-point terms. A learned potential proposed the structures, r²SCAN+rVV10 converged them, and any other method is a single point on those. This sort of step hasn't been checked against measurements. Where 17 of our saddles' energies from the gas were set against experiments, mostly for small molecules on silicon and metals, r²SCAN+rVV10 was off by 0.38 eV on average (70% of their mean size), and too low in 16. On the same structures the error was 0.30 eV (55%) in rev-vdW-DF2, 0.28 eV (51%) in RPBE. RPBE has no dispersion term, so can put a state that dispersion binds, as it does a large adsorbed molecule, far too high. The methods' agreement is therefore also counted without it."], "members": [{"member": "AlN", "note": "Its own record lists a doubt. It opens a bond of the surface's as it binds.", "r²SCAN+rVV10": -1.52, "HSE06-D3(BJ)": -1.66, "rev-vdW-DF2": -1.22, "RPBE": -0.7, "ωB97M-V": -1.47}, {"member": "GaN", "note": "Its own record lists a doubt. It opens a bond of the surface's as it binds.", "r²SCAN+rVV10": -2.02, "HSE06-D3(BJ)": -2.1, "rev-vdW-DF2": -1.64, "RPBE": -1.08, "ωB97M-V": -1.97}, {"member": "InN", "note": "Its own record lists a doubt. It opens a bond of the surface's as it binds.", "r²SCAN+rVV10": -2.14, "HSE06-D3(BJ)": -2.25, "rev-vdW-DF2": -1.77, "RPBE": -1.26}], "agreement": {"margin": 0.03, "all methods but RPBE": {"on_each_member's_sign": {"agree": 3, "disagree": 0}, "on_each_pair's_order": {"agree": 3, "disagree": 0}}, "all methods": {"on_each_member's_sign": {"agree": 3, "disagree": 0}, "on_each_pair's_order": {"agree": 3, "disagree": 0}}, "HSE06-D3(BJ) against r²SCAN+rVV10": {"on_each_member's_sign": {"agree": 3, "disagree": 0}, "on_each_pair's_order": {"agree": 3, "disagree": 0}, "mean_difference": -0.11, "mean_absolute_difference_as_percent_of_the_mean_size": 5.8, "mean_absolute_difference_in_changes_between_members_as_percent_of_their_mean_size": 9.7}, "rev-vdW-DF2 against r²SCAN+rVV10": {"on_each_member's_sign": {"agree": 3, "disagree": 0}, "on_each_pair's_order": {"agree": 3, "disagree": 0}, "mean_difference": 0.35, "mean_absolute_difference_as_percent_of_the_mean_size": 18.5, "mean_absolute_difference_in_changes_between_members_as_percent_of_their_mean_size": 12.9}, "ωB97M-V against r²SCAN+rVV10": {"on_each_member's_sign": {"agree": 2, "disagree": 0}, "on_each_pair's_order": {"agree": 1, "disagree": 0}, "mean_difference": 0.05, "mean_absolute_difference_as_percent_of_the_mean_size": 2.8, "mean_absolute_difference_in_changes_between_members_as_percent_of_their_mean_size": 0.0}, "RPBE against r²SCAN+rVV10": {"on_each_member's_sign": {"agree": 3, "disagree": 0}, "on_each_pair's_order": {"agree": 3, "disagree": 0}, "mean_difference": 0.88, "mean_absolute_difference_as_percent_of_the_mean_size": 46.5, "mean_absolute_difference_in_changes_between_members_as_percent_of_their_mean_size": 19.4}}}]}